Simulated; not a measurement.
{"formula": "SrLa3Bi4", "space_group": "P2/c", "property": "Bader charges", "method": {"name": "r²SCAN+rVV10, with Bader's analysis of the density", "program": "our DFT code", "known_error": "In our tests on over 100 crystals, our DFT code's and VASP's mean charges of an element differed by 0.01 e in the median, and by about 0.3 e at most, in perchlorates, where our DFT code's match a calculation with all the electrons."}, "notes": ["A Bader charge is not an oxidation state: in a salt it's usually smaller, and in an alloy it also counts how the atoms share the space.", "Our own script averages the atoms' charges, and gives any maximum of the density on a bond between two like atoms of a non-metal or metalloid to those atoms.", "Electrons between the atoms, as in an electride, count as an atom's unless the density has a maximum there.", "The values leave out spin–orbit coupling."], "caution": "The crystal's structure or ground state is in some doubt; see the notes after the results.", "structure": {"cell": {"a": 8.159, "b": 9.433, "c": 8.157, "beta": 109.55}, "sites": [["Sr", "2e", 0, 0.124, 0.25], ["La", "2e", 0, 0.6263, 0.25], ["La", "2f", 0.5, 0.3742, 0.25], ["La", "2f", 0.5, 0.8762, 0.25], ["Bi", "4g", 0.2517, 0.3789, 0.5039], ["Bi", "4g", 0.2578, 0.1292, 0.9988]], "relaxed_in": "r²SCAN+rVV10", "starting_structure": "a calculated one from the Alexandria database"}, "values": {"mean_charges_e": {"Sr": 1.39, "La": 1.55, "Bi": -1.51}, "mean_basin_volumes_Å3": {"Sr": 21.2, "La": 25.4, "Bi": 49.6}}, "ground_state": {"method": "r²SCAN+rVV10", "program": "our DFT code", "energy_above_hull_meV_per_atom": 54, "magnetic_order": "none"}, "notes_on_the_results": {"notes": ["The remaining notes are on the crystal's structure and ground state.", "Spin–orbit coupling takes the ground state's density of states at the Fermi level from 0.59 to 0.42 per eV per atom. So large a change may come from a sharp peak, and is then unreliable."]}, "run_times": {"this_property": ["Our DFT code, r²SCAN+rVV10 single point with Bader charges (16 atoms, 144 k-points): 33 s on 16 vCPUs (AMD EPYC)."]}}